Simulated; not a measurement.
{"formula": "BiPaS4", "space_group": "C2/m", "property": "Bader charges", "method": {"name": "r²SCAN+rVV10, with Bader's analysis of the density", "program": "our DFT code", "known_error": "In our tests on over 100 crystals, our DFT code's and VASP's mean charges of an element differed by 0.01 e in the median, and by about 0.3 e at most, in perchlorates, where our DFT code's match a calculation with all the electrons."}, "notes": ["Sites are numbered by element in the order of the structure's list, and are given only where an element's atoms differ by 0.05 e or more.", "A Bader charge is not an oxidation state: in a salt it's usually smaller, and in an alloy it also counts how the atoms share the space.", "Our own script averages the atoms' charges, and gives any maximum of the density on a bond between two like atoms of a non-metal or metalloid to those atoms.", "The values leave out spin–orbit coupling.", "The remaining notes are on the crystal's structure and ground state.", "Few compounds of Pa have been made, so a missing competing phase is likelier than usual.", "Without spin–orbit coupling, the gap in r²SCAN+rVV10 of a compound of Pb, Bi or Po can be far wider than the real one, as it is in PbTe and Bi₂Te₃.", "With spin–orbit coupling a gap in r²SCAN+rVV10 is usually too narrow, so it needn't be nearer the real one than the gap without."], "values": {"mean_charges_e": {"Bi": 1.39, "Pa": 2.33, "S": -0.93}, "charges_of_unlike_sites_e": {"S1": -0.96, "S2": -0.9}, "mean_basin_volumes_Å3": {"Bi": 22.3, "Pa": 19.0, "S": 30.5}}, "structure": {"cell": {"a": 13.56, "b": 4.058, "c": 6.947, "beta": 121.2}, "sites": [["Bi", "2a", 0, 0, 0], ["Pa", "2d", 0, 0.5, 0.5], ["S", "4i", 0.1224, 0, 0.773], ["S", "4i", 0.3763, 0, 0.6872]], "relaxed_in": "r²SCAN+rVV10", "starting_structure": "a calculated one from the Alexandria database"}, "ground_state": {"method": "r²SCAN+rVV10", "program": "our DFT code", "energy_above_hull_meV_per_atom": 37, "magnetic_order": "none"}, "run_times": {"this_property": ["Our DFT code, r²SCAN+rVV10 single point with Bader charges (6 atoms, 240 k-points): 48 s on 4 vCPUs (Intel Xeon)."]}}